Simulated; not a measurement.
{"what": "The passage of one Ru atom through monolayer 1H-MoS₂ with one S vacancy in the upper face, at 2% biaxial tension.", "series": ["Metals through monolayer 1H-MoS₂ with one S vacancy in the upper face, at 2% biaxial tension (the metal changes)", "Ru through monolayer 1H-MoS₂ with one S vacancy in the upper face, under biaxial tension (the strain changes)"], "method": "Plane-wave PAW DFT in our DFT code, with a smooth cutoff about 450 eV, Gaussian smearing of 0.01 eV, a dipole correction and a search for lower electronic states at each minimum and top. Structures, and every value that names no other method, are from r²SCAN+rVV10 on Γ alone, at its own lattice constant. The values of HSE06+rVV10, rev-vdW-DF2, RPBE are single points at those structures, and not their own minima or saddles. HSE06's rVV10 has our DFT code's own fitted damping. RPBE has no dispersion. Each value under energies includes the change that r²SCAN+rVV10 gave on a Γ-centred 3×3 k-mesh. The periodic cell is neutral, with one guest, and the sheet free-standing, with no substrate, metal film or field. Energies are static, with no zero-point or thermal terms, and with collinear spin and no spin–orbit coupling.", "search": "The learned potential PET-MAD-S 1.6 proposed the structures: it dropped the atom on up to ten spots of each face (or of one, where they're alike) and put it at 16 random places in the sheet, all within 2.5 Å of the defect's middle, and relaxed 14 ways through, of which 3 had their minima relaxed in DFT. The minima and tops given here were then relaxed in r²SCAN+rVV10, with every atom free and the cell fixed, the tops by a climbing elastic band. The atom was also dropped into the widest channel in r²SCAN+rVV10 itself. The path is the lowest over all those hops, which may be joined through copies by symmetry. Hops that looked far lower than the highest weren't climbed. No path was tried on which the atom stays behind in place of one of the sheet's, so a lower route may exist.", "lab_check": "The barriers are unchecked, as we found no measured one for a metal's passage through a known opening. Against related measurements, mostly on supported sheets or bulk crystals, r²SCAN+rVV10 missed two of our marks. Taking a top under the free atom's energy plus 0.3 eV as passable, it gave 4 of 5 reported outcomes (3 of them inferred with DFT's help), but not the only one that was blocked, Au at bilayer silica. For K on graphene it gave a binding 46% (0.46 eV) stronger, and a height just over 7% lower, than those on graphite, against marks of 25% and 7%. It met our marks on 6 bond lengths in graphene's holes (1.2% off on average; 4 are EXAFS fits of N-doped carbon powders) and on adatoms' sites and magnetism (5 of 6 right, but not Co's site).", "known_errors": "The search can miss a lower path or minimum. A second one, with other random starts and twice the effort, moved 5 of 58 random cases' barriers by over 0.1 eV: one down by 0.4 eV (53%), and four up by 8 to 14%. Another learned potential led DFT to a barrier over 0.1 eV lower in 2 of 27 (by 4 to 5%), and to such a deeper minimum in 1 of 28 (by 7% of its binding). Cells about twice as large moved 10 barriers by 0.05 eV on average (1.5% of their mean, but 45% of the smallest), and their binding energies by up to 7%, though the cases that depend most on the k-mesh weren't among them. In 4 cases VASP, on the same structures, differed by up to 0.02 eV in the barrier (at most 8%) and up to 0.13 eV in the binding energy (29% of that one).", "definitions": "A minimum counts if the guest has pulled none of the sheet's atoms from its place and lies within 3.3 Å of the defect's axis, or else only where no other was found. A landing is the lowest such one that an atom dropped from that side relaxed into, which can lie within the sheet, or at which the proposed paths stopped at over 2.1 Å from the middle on that side, if the way from there has the same top. A barrier is the path's top over that landing, so it leaves out the energy to get away again afterwards. The binding energy is the free atom's and the empty sheet's, less that of the deepest minimum that counts, which needn't lie on the path. A height is over the sheet's middle plane, as that lies about the atom. The solid metal is hcp Ru.", "empty_sheet": {"cell": "Mo27S53", "unstrained_lattice_constant_A": 3.172, "faces_are_alike": false, "widest_straight_channel_radius_to_the_nuclei_A": 1.81, "cell_moment_muB": {"r²SCAN+rVV10": 0.0, "HSE06+rVV10": 0.0, "rev-vdW-DF2": 0.0, "RPBE": 0.0}, "highest_filled_and_lowest_empty_level_from_the_upper_vacuum_eV": {"r²SCAN+rVV10": [-5.96, -4.96], "HSE06+rVV10": [-6.25, -4.8]}, "about": "This is the lowest form that was found from starts near the plain cut. One whose atoms have hopped to other sites could be lower.", "largest_move_as_the_opening_relaxed_A": 0.09}, "free_atom_moment_muB": {"r²SCAN+rVV10": 4.0, "HSE06+rVV10": 4.0, "rev-vdW-DF2": 4.0, "RPBE": 4.0}, "outcome": "On the way from below the atom meets a trap, out of which it has to climb about 1.6 eV in r²SCAN+rVV10, more than the barrier from that side. In r²SCAN+rVV10 the cell's moment is 2 μB at the upper landing and 0 at the top, so the barrier assumes that the spin changes freely on the way.", "energies": {"barrier_from_above_eV": {"r²SCAN+rVV10": 3.23, "HSE06+rVV10": 3.2, "rev-vdW-DF2": 2.91, "RPBE": 3.15}, "barrier_from_below_eV": {"r²SCAN+rVV10": 1.28, "HSE06+rVV10": 1.13, "rev-vdW-DF2": 1.15, "RPBE": 1.49}, "binding_energy_eV": {"r²SCAN+rVV10": 5.01, "HSE06+rVV10": 4.83, "rev-vdW-DF2": 5.14, "RPBE": 4.1}, "top_over_the_free_atom_eV": {"r²SCAN+rVV10": -1.78, "HSE06+rVV10": -1.64, "rev-vdW-DF2": -2.22, "RPBE": -0.95}, "deepest_minimum_over_the_solid_metal_eV": {"r²SCAN+rVV10": 1.67}, "top_over_the_solid_metal_eV": {"r²SCAN+rVV10": 4.89}, "deepest_minimum_over_an_adatom_on_the_perfect_sheet_eV": {"r²SCAN+rVV10": -2.04, "HSE06+rVV10": -2.22, "rev-vdW-DF2": -1.85, "RPBE": -1.74}, "top_over_an_adatom_on_the_perfect_sheet_eV": {"r²SCAN+rVV10": 1.19, "HSE06+rVV10": 0.98, "rev-vdW-DF2": 1.07, "RPBE": 1.41}}, "agreement": {"barrier_from_above": "The 4 functionals span 0.32 eV (10% of r²SCAN+rVV10's value), and agree on the sign.", "binding_energy": "The 4 functionals span 1.04 eV (21% of r²SCAN+rVV10's value), and agree on the sign.", "top_over_the_free_atom": "The 4 functionals span 1.27 eV (71% of r²SCAN+rVV10's value), and agree on the sign."}, "rates": {"about": "log₁₀ of the passages a second of an atom at the upper landing, by Arrhenius's law with an assumed, and not calculated, attempt frequency of 10¹³ per second. It leaves out getting away on the far side, and the atom's leaving by easier ways.", "at_100_C": {"r²SCAN+rVV10": -30.6, "HSE06+rVV10": -30.2, "rev-vdW-DF2": -26.3, "RPBE": -29.5, "spread_in_decades": 4.3}, "at_400_C": {"r²SCAN+rVV10": -11.2, "HSE06+rVV10": -11.0, "rev-vdW-DF2": -8.8, "RPBE": -10.6, "spread_in_decades": 2.4}}, "landing_from_above": {"height_A": 1.85, "nearest_neighbours_A": {"Mo": [2.62, 2.62, 2.66]}, "guest_hirshfeld_moment_muB": 1.89, "guest_bader_charge_e": 0.09, "largest_move_of_a_sheet_atom_A": 0.05, "cell_moment_muB": {"r²SCAN+rVV10": 2.0, "HSE06+rVV10": 2.0, "rev-vdW-DF2": 2.0, "RPBE": 2.0}, "highest_filled_and_lowest_empty_level_from_the_upper_vacuum_eV": {"r²SCAN+rVV10": [-5.45, -4.59], "HSE06+rVV10": [-6.03, -4.46]}}, "landing_from_below": {"height_A": -2.67, "nearest_neighbours_A": {"S": [2.26, 2.26, 2.31], "Mo": [2.64]}, "guest_hirshfeld_moment_muB": 1.43, "guest_bader_charge_e": 0.45, "largest_move_of_a_sheet_atom_A": 0.19, "cell_moment_muB": {"r²SCAN+rVV10": 2.0, "HSE06+rVV10": 2.0, "rev-vdW-DF2": 2.0, "RPBE": 2.0}, "highest_filled_and_lowest_empty_level_from_the_upper_vacuum_eV": {"r²SCAN+rVV10": [-5.62, -5.14], "HSE06+rVV10": [-5.88, -4.99]}}, "top_of_the_path": {"height_A": -0.64, "nearest_neighbours_A": {"Mo": [2.18, 2.46, 2.65], "S": [2.24, 2.37, 2.59]}, "guest_hirshfeld_moment_muB": 0.65, "guest_bader_charge_e": 0.12, "sheet_bonds_opened": ["Mo–S from 2.38 to 3.80 Å"], "largest_move_of_a_sheet_atom_A": 0.8, "cell_moment_muB": {"r²SCAN+rVV10": 0.0, "HSE06+rVV10": 0.0, "rev-vdW-DF2": 0.0, "RPBE": 0.0}, "highest_filled_and_lowest_empty_level_from_the_upper_vacuum_eV": {"r²SCAN+rVV10": [-5.82, -5.31], "HSE06+rVV10": [-6.13, -5.27]}, "energy_of_bending_the_sheet_alone_eV": 4.79}, "path": {"about": "From above to below, in r²SCAN+rVV10, without the finer mesh. Energies count from the landing from above, and the images' include the smearing's entropy.", "steps": [{"minimum_eV": 0.0, "height_A": 1.85, "nearest_neighbours_A": {"Mo": [2.62, 2.62, 2.66]}}, {"hop": "climbed", "top_eV": 3.19, "images_height_A": [1.85, 1.73, 1.15, 0.5, 0.08, -0.24, -0.64, -1.22, -1.33], "images_eV": [0.0, 0.28, 0.81, 2.26, 2.88, 2.85, 3.19, 2.73, 2.21], "images_cell_moment_muB": [2.0, 2.0, 2.0, 0.0, 0.0, 0.0, 0.0, 0.0, 0.0]}, {"minimum_eV": 2.21, "height_A": -1.33, "nearest_neighbours_A": {"Mo": [2.14, 2.76, 2.82], "S": [2.25, 2.25, 2.69]}}, {"hop": "climbed", "top_eV": 2.97, "images_height_A": [-1.33, -1.26, -1.22, -1.33, -1.65, -1.49, -1.34, -1.97, -2.67], "images_eV": [2.21, 2.43, 2.97, 2.85, 2.58, 2.23, 1.66, 2.4, 1.93], "images_cell_moment_muB": [0.0, 0.0, 0.0, 0.0, 0.0, 0.0, 0.0, 2.0, 2.0], "its_dips_relaxed": [{"minimum_eV": 1.61, "height_A": -1.26, "nearest_neighbours_A": {"Mo": [2.13, 2.88, 2.88], "S": [2.24, 2.24, 2.7]}}]}, {"minimum_eV": 1.93, "height_A": -2.67, "nearest_neighbours_A": {"S": [2.26, 2.26, 2.31], "Mo": [2.64]}}], "crosses_this_far_from_the_axis_A": 1.6, "higher_paths_tops_eV": [3.35]}, "structures": {"about": "Cartesian positions in Å, from r²SCAN+rVV10, of the guest and of 24 of the sheet's atoms about its way.", "cell": [[14.561, 8.407, 0.0], [-14.561, 8.407, 0.0], [0.0, 0.0, 17.0]], "empty": ["Mo 3.20 -1.85 -0.03", "Mo 1.58 0.91 -0.06", "S 3.15 0.00 1.51", "S 3.22 0.02 -1.57", "Mo 4.84 0.94 0.00", "Mo -1.58 0.91 -0.06", "S 0.00 0.00 -1.59", "Mo -3.23 3.72 0.00", "S -1.57 2.73 1.51", "S -1.63 2.78 -1.57", "Mo 0.00 3.70 -0.03", "S 1.57 2.73 1.51", "S 1.63 2.78 -1.57", "S 0.00 5.57 1.53", "S 0.00 5.60 -1.53", "Mo 3.23 3.72 0.00", "Mo -3.20 -1.85 -0.03", "S -1.58 -2.73 1.51", "S -1.59 -2.80 -1.57", "Mo 0.00 -1.82 -0.06", "S 1.58 -2.73 1.51", "S 1.59 -2.80 -1.57", "S -3.15 0.00 1.51", "S -3.22 0.02 -1.57"], "landing_from_above": ["Ru 0.00 0.04 1.79", "Mo 3.23 -1.86 -0.03", "Mo 1.60 0.93 -0.09", "S 3.16 -0.01 1.50", "S 3.26 -0.01 -1.58", "Mo 4.85 0.93 0.00", "Mo -1.60 0.93 -0.09", "S 0.00 0.00 -1.61", "Mo -3.23 3.72 0.00", "S -1.56 2.73 1.50", "S -1.63 2.82 -1.58", "Mo 0.00 3.74 -0.03", "S 1.56 2.74 1.50", "S 1.63 2.82 -1.58", "S 0.00 5.59 1.53", "S 0.00 5.63 -1.54", "Mo 3.23 3.72 0.00", "Mo -3.23 -1.86 -0.03", "S -1.58 -2.73 1.51", "S -1.63 -2.81 -1.58", "Mo 0.00 -1.85 -0.08", "S 1.58 -2.73 1.51", "S 1.63 -2.81 -1.58", "S -3.16 -0.01 1.50", "S -3.26 -0.01 -1.58"], "landing_from_below": ["Ru 1.68 0.97 -2.79", "Mo 3.20 -1.89 -0.04", "Mo 1.60 0.92 -0.16", "S 3.13 0.00 1.44", "S 3.34 -0.06 -1.66", "Mo 4.86 0.95 -0.02", "Mo -1.60 0.93 -0.07", "S -0.05 -0.03 -1.63", "Mo -3.24 3.73 0.01", "S -1.58 2.74 1.51", "S -1.65 2.80 -1.57", "Mo -0.04 3.72 -0.04", "S 1.57 2.70 1.43", "S 1.62 2.94 -1.68", "S 0.00 5.57 1.53", "S -0.02 5.63 -1.53", "Mo 3.25 3.73 -0.02", "Mo -3.20 -1.85 -0.02", "S -1.58 -2.73 1.51", "S -1.60 -2.82 -1.56", "Mo 0.01 -1.84 -0.07", "S 1.58 -2.74 1.51", "S 1.60 -2.83 -1.57", "S -3.15 0.00 1.51", "S -3.24 0.03 -1.57"], "top_of_the_path": ["Ru 0.28 1.32 -0.77", "Mo 3.30 -1.82 0.03", "Mo 2.23 1.00 0.16", "S 3.47 -0.12 1.77", "S 3.51 0.00 -1.51", "Mo 5.06 0.91 0.10", "Mo -2.06 0.70 -0.29", "S -0.57 -0.31 -2.05", "Mo -3.22 3.69 -0.05", "S -1.54 2.58 1.30", "S -1.66 2.79 -1.68", "Mo 0.04 3.88 -0.09", "S 1.67 2.92 1.52", "S 1.74 2.97 -1.65", "S 0.01 5.63 1.56", "S 0.02 5.73 -1.57", "Mo 3.32 3.79 0.05", "Mo -3.35 -1.92 -0.11", "S -1.65 -2.70 1.42", "S -1.74 -2.95 -1.66", "Mo -0.18 -1.84 -0.26", "S 1.47 -2.60 1.42", "S 1.63 -2.73 -1.59", "S -3.36 -0.09 1.46", "S -3.64 -0.11 -1.76"]}, "run_times": ["relaxation with r²SCAN+rVV10 in our DFT code (3 atoms): 6 s on 8 vCPUs (AMD EPYC).", "starting structures, relaxed by the learned potential PET-MAD-S 1.6 (80 atoms): 47 s on 4 vCPUs (AMD EPYC).", "r²SCAN+rVV10 relaxations in our DFT code, with searches for lower electronic states, 27 runs (80 to 81 atoms): 99 to 1,192 s each on 16 vCPUs (AMD EPYC).", "a search for resting places and paths, by the learned potential PET-MAD-S 1.6 (81 atoms): 1,567 s on 8 vCPUs (AMD EPYC).", "r²SCAN+rVV10 climbing elastic band in our DFT code, with a search for lower electronic states at its top, 8 runs (81 atoms): 396 to 5,451 s each on 16 vCPUs (AMD EPYC).", "single points in our DFT code, with searches for lower electronic states, by r²SCAN+rVV10, rev-vdW-DF2, RPBE, 5 runs (1 to 81 atoms): 30 to 1,084 s each on 16 vCPUs (AMD EPYC).", "HSE06+rVV10 single point in our DFT code, started from r²SCAN+rVV10's, with searches for lower electronic states, 5 runs (1 to 81 atoms): 26 to 103 s each on one H200.", "single points in our DFT code, with searches for lower electronic states, by r²SCAN+rVV10 (80 atoms): 209 s on 16 vCPUs (AMD EPYC).", "r²SCAN+rVV10 relaxation of the solid metal in our DFT code (2 atoms): 10 s on 8 vCPUs (AMD EPYC)."]}